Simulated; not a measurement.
{"formula": "Ni2RhZn", "space_group": "I4/mmm", "property": "plasma frequency and Fermi velocity", "method": {"name": "r²SCAN", "program": "The DFT code and BoltzTraP2 26.3.1", "known_error": "In our tests on 28 metals, its plasma frequencies missed the measured ones by 13% in the median and were mostly too high, most of all in the magnets Fe and FeSn, at 1.7 and 2.6 times the measured."}, "notes": ["BoltzTraP2 interpolated the bands from 905 irreducible k-points. The sums over the Fermi surface are at 300 K, without spin–orbit coupling. The plasma frequency is Drude's, unscreened. All electrons are taken to have one mean free path λ, which isn't calculated. Correlations that make electrons heavier are left out.", "These are the figures of the magnetic order that is given, and can change much with that order.", "The remaining notes are on the crystal's structure and ground state.", "r²SCAN can give a metal moments that are too large, or that the real one lacks, and can choose the wrong order."], "values": {"plasma_frequency_eV": 4.58, "rms_fermi_velocity_1e5_m_per_s": 4.02, "resistivity_times_mean_free_path_1e-16_ohm_m2": 10.9, "lowest_plasma_frequency_eV": 4.04, "highest_plasma_frequency_eV": 4.82, "resistivity_times_mean_free_path_along_best_axis_1e-16_ohm_m2": 10.3, "resistivity_times_mean_free_path_along_worst_axis_1e-16_ohm_m2": 12.3, "spin_polarisation_of_current_percent": 32}, "structure": {"cell": {"a": 3.629, "c": 7.282}, "sites": [["Ni", "4d", 0, 0.5, 0.25], ["Rh", "2a", 0, 0, 0], ["Zn", "2b", 0, 0, 0.5]], "relaxed_in": "r²SCAN", "starting_structure": "a calculated one from the Alexandria database"}, "ground_state": {"method": "r²SCAN", "program": "dft", "energy_above_hull_meV_per_atom": 85, "magnetic_order": "ferromagnetic"}, "notes_on_the_results": {"notes": ["The plasma frequency is 4.82 eV in the ab plane and 4.04 along c, with a root mean square of 4.58.", "The resistivity times λ is 10.3 × 10⁻¹⁶ Ω m² in the ab plane and 12.3 along c, with a harmonic mean of 10.9.", "The mean plasma frequency is 3.72 eV for the majority spin and 2.66 eV for the minority spin, which add in squares. In these sums the two spins have 0.26 and 0.34 states per eV and atom, with root-mean-square velocities of 4.96 and 3.11 × 10⁵ m/s. With one relaxation time, the current's spin polarisation is 32%, in favour of the majority spin."]}, "run_times": {"this_property": ["r²SCAN single point with band energies, 5 runs (4 atoms, 4,500 k-points, spin-polarised): from 10 s (bands at 153 k-points) to 20 s (bands at 320 k-points) on 16 vCPUs (Intel Xeon), summing to 85 s.", "BoltzTraP2, band interpolation and Boltzmann transport, 3 runs (4 atoms, 10 bands): from 25 s (153 irreducible k-points) to 27 s (380 irreducible k-points) on 4 vCPUs (Intel Xeon), summing to 77 s.", "Together these used 28 vCPU-minutes."]}}